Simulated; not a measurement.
{"formula": "Ru2PdPt9", "space_group": "P4/mmm", "property": "Mössbauer parameters", "of": {"nucleus": "99Ru"}, "method": {"name": "r²SCAN", "program": "dft", "known_error": "In our tests its isomer shifts missed 11 measured ones by 0.06 mm/s on average, of a range of 1.9."}, "notes": ["The parameters are for atoms at rest. Velocities are for the γ ray of 89.4 keV. The coupling is eQVzz, for the excited level's tabulated quadrupole moment Q of +231 mb (Stone, IAEA, INDC(NDS)-0833, 2021).", "The hyperfine field rests on the calculated magnetic order, leaves out its orbital and dipolar parts, which can be as large, and isn't given as a value. In our tests on two oxides, with parallel spins, it was 0.9 and 2.9 times the measured one.", "The isomer shift is against Ru metal, from the density at the nucleus by a straight line that is fitted to the measured shifts of 11 sites. Four of those are complex ions, which we calculated in salts of our own choice. We haven't compared this nucleus's calculated couplings with measured ones.", "Spin–orbit coupling is left out, which can move the gradients at and beside Pt. In our tests it moved some heavy elements' by next to nothing, and Bi's in Bi₂Se₃ by over half.", "The gradients are those of the magnetic state, whose order, uneven filling of the orbitals or slight distortion can give a site a gradient or an asymmetry that the structure's symmetry forbids.", "The remaining notes are on the crystal's structure and ground state.", "The magnetic orders were compared without spin–orbit coupling, which is strong on Ru, and can change which is lowest.", "r²SCAN can give a metal moments that are too large, or that the real one lacks, and can choose the wrong order."], "structure": {"cell": {"a": 3.924, "c": 11.774}, "sites": [["Ru", "2g", 0, 0, 0.3311], ["Pd", "1a", 0, 0, 0], ["Pt", "1c", 0.5, 0.5, 0], ["Pt", "2e", 0, 0.5, 0.5], ["Pt", "2h", 0.5, 0.5, 0.3349], ["Pt", "4i", 0, 0.5, 0.1697]], "relaxed_in": "r²SCAN", "starting_structure": "a calculated one from the Alexandria database"}, "values": {"sites": {"Ru": {"isomer_shift_mm_per_s": -0.41, "quadrupole_coupling_mm_per_s": -0.17, "Vzz_1e21_V_per_m2": -2.2, "asymmetry": 0.09, "Vzz_axis": "at right angles to c", "contact_hyperfine_field_T": null}}}, "ground_state": {"method": "r²SCAN", "program": "dft", "energy_above_hull_meV_per_atom": 27, "magnetic_order": "antiferromagnetic"}, "notes_on_the_results": {"notes": ["At Ru the calculation gives a contact hyperfine field of size 37.4 T.", "By Löwdin's projections, Ru's d orbitals hold 7.07 electrons, and dxy + dx²−y² − (dxz + dyz)/2 − dz² is −0.07, with z along the axis of Vzz. These counts move charge from anions to cations, so they compare only between sites with like neighbours, and to about 0.03 electron. A positive imbalance makes Vzz more positive, but uneven p orbitals, which aren't counted, often outweigh it."]}, "run_times": {"this_property": ["r²SCAN single point with electric field gradients, 2 runs (24 atoms, spin-polarised): 62 s (320 k-points) and 92 s (528 k-points) on 16 vCPUs (AMD EPYC).", "r²SCAN single point (24 atoms, 320 k-points, spin-polarised): 52 s on 16 vCPUs (AMD EPYC).", "Together these used 55 vCPU-minutes."]}}